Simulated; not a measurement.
{"film": "amorphous In–Zn oxide (In:Zn = 1:3)", "defect": "one F in place of an O", "series": "F atoms in place of O in amorphous In–Zn oxide (In:Zn = 1:3), from site to site", "method": "Plane-wave PAW DFT in our DFT code, at the one k-point (¼, ¼, ¼) and at the film's own fixed lattice. r²SCAN found the structures, with the middle of a smooth cutoff at 330 eV in the searches and then at 540 eV. HSE06, DD-PBE0 and HISS are single points at those structures, at 510 eV. DD-PBE0 has 1/ε∞ = 0.252 of exact exchange, by the film's calculated ε∞, and HISS is a double range-separated hybrid. An even number of electrons was relaxed without spin, and then tested for a lower magnetic state in r²SCAN, but not in the hybrids. \"HSE06, relaxed\" is no single point, but has each structure converged again in HSE06. At each charge DFT relaxed starting structures about the site. Where a first round of those gave a form of the wanted sort, with an even number of electrons, a learned potential proposed more. The lowest form of that sort was taken, which needn't be the lowest in the cell. Where hops were searched, it then settled, step by step, into any lower minimum that it reaches with its charge kept, either over less than 0.2 eV or, if that minimum is no hop away, by a way no higher than its lowest hop. The film wasn't annealed about it. At +1 it's the ion F⁻ at the chosen O's site, or within 2.5 Å of it. At −1, r²SCAN searched for a form that traps two further electrons on metals, of which one lies within 4.2 Å of that site or of the ion. Where there is none, or the level (+1/−1) lies over the conduction edge, it's a shallow donor as far as this search shows, and any such trap is at most metastable. Its starts had the ion at or beside its site, so that form and level are for an ion that has had no time to diffuse away. Parting into a neutral vacancy and a distant ion is often lower, and is estimated apart, where both were calculated. That adds the vacancy's formation energy to that of the added ion that is its cell's lowest in r²SCAN, with no interaction or barrier. Charge 0 wasn't searched, since all three traps of one electron that we tested gave it to the band in a larger cell. A formation energy has the Fermi level at the same method's conduction edge, counts F from ½F₂ and O from ½O₂ at rest, and has Kumagai and Oba's correction for a charge's images. A level (q/q′) is the Fermi level at which those charges' lowest forms tie. Unless they say otherwise, levels are counted from the same method's conduction edge in the perfect cell, with its atoms at rest, so a positive one is in the band. The valence edge is that cell's highest filled level, and a level under it means that the holes would rather be in the band. Two charges' forms may lie at different places, and what is calculated from both then includes the energy of that move. The edges are from a 2×2×2 mesh through Γ. Electrons that spread over more than a quarter of the atoms are the band's, and give no value. Atoms' charges and spins, lengths and harmonic wavenumbers are r²SCAN's, the last with all but the defect's own atoms held. A free energy adds the ideal gases, those atoms' modes and an O₂'s spin states, less the chosen O's three modes for each O of the film that those atoms include or replace, and no other change in the film's vibrations or edges. To see whether the glass itself had relaxed, each of r²SCAN's forms was undone and relaxed, which can miss a gain. A form one hop away wasn't, and may include one. It's the end of a hop that was recorded, and others may end lower. In, Ga and Zn count as bonded to O, F or N within 2.65, 2.35 and 2.5 Å, and to Cl within 0.35 more. Two anions are bonded within 2.1 Å, or 2.3 with Cl. A metal's count of O leaves out an added O₂. Its bond to O is broken or made if it passes that length by 0.15 Å on both sides. Coordinates are in Å from the middle of the defect's anions, or from the O that has most of a lone hole, as are a form's distances to the chosen site and to other forms. The film's change leaves out any atom that is added or taken out, with its bonds.", "film's_making": "The film is modelled by 7 cubic, periodic and stoichiometric cells of 153 atoms, with no surface and no hydrogen of their own. A learned potential cooled each from a melt, at 30 K/ps from 1,900 to 700 K, at no pressure. Most compositions were cooled more slowly, but those like this one then tend to crystallise. 3 more of this film's cells were dropped for beginning to crystallise. r²SCAN relaxed the cells to zero pressure, though a cube keeps a shear stress of about 1 GPa, and aged them: it put a vacancy (neutral, and +2) or a proton at each O, or a hydride beside each metal atom, relaxed, undid that and relaxed again, and kept any form that was over 0.04 eV lower with no O–O or metal–metal bond. A wider search can still find lower ones. A sputtered or ALD film isn't made so, and its structure may differ.", "known_errors": "At 30 sites of ten such defects in three compositions, r²SCAN's search was repeated with up to twice the starts and other random shakes. Of their 55 forms, 51 kept their energy within 0.05 eV. The other four differed by 0.3 to 0.5 eV (20 to 35% of r²SCAN's mean gap), two each way, so a search can miss a lower form. The two that fell were among the five traps beside F or Cl, so the level (+1/−1) may well be too high, there by 0.15 eV. In cells four times as large, relaxed again in r²SCAN at the lower cutoff and with no new search, 55 formation energies moved by 0.13 eV, and 39 levels by 0.12 (root mean squares; both about 9% of that gap). Those of charged added O, of two holes and of two trapped electrons moved by up to 0.5. At the same structures, 16 r²SCAN levels differed in VASP by 0.04 eV, and 47 formation energies by 0.08 (root mean squares; 3 and 6% of that gap). From each method's conduction edge, 27 two-electron levels of added O, and of N, F or Cl in an O's place, lay on average 0.60 eV higher in r²SCAN than in the RPA with G₀W₀'s edge, and 0.42 higher in HSE06 (20 and 14% of G₀W₀'s gap). DD-PBE0's and HISS's differed from the RPA's by 2 and 4% of it (root mean squares).", "lab_check": "No energy or level of this defect in an amorphous film was compared with a measurement, so those and their trends with composition are unchecked. In crystals, the enthalpies of making ZnF₂ and GaF₃ from their metals' oxides and F₂, with O₂ given off, were compared with measured ones, at 298 K and with r²SCAN's harmonic modes. HSE06's were 2.5% off (0.05 eV for each F; a root mean square), within our bar of 0.2 eV, r²SCAN's and DD-PBE0's 3%, and HISS's 6%. In crystalline In₂O₃ and ZnO, r²SCAN's search found no form that traps further electrons. That agrees with measured films of In₂O₃ and (Mg,Zn)O, in which F is a shallow donor, though most of their F gives no carrier. HSE06's gap of amorphous InGaZnO₄ is 21% under measured ones, and DD-PBE0's and HISS's are 8 to 9% over.", "cell": {"atoms": "In18 Zn54 O81", "side_Å": 12.46, "film's_density_g/cm³": 6.03}, "site": "cell 6, site 146 (InZn3), an O that was chosen at random, apart from its cell's others", "that_O_in_the_perfect_film": {"its_metals_(and_how_many_O_each_has)": "Zn at 1.93 Å (4 O), Zn at 1.96 Å (4 O), In at 2.17 Å (6 O), Zn at 2.19 Å (4 O)", "Bader_charge_e": -1.28, "electron's_potential_energy_over_the_mean_at_O_eV": -0.18, "atoms_within_3.5_Å_of_it_xyz": "O 0.00 0.00 0.00; Zn 0.92 1.66 -0.31; Zn -1.34 0.15 -1.43; In 0.62 -2.04 0.37; Zn -1.17 1.24 1.38; O -2.09 1.71 -0.26; O 0.12 2.70 1.45; O 2.69 -1.56 -0.33; O -1.64 -2.52 1.11; O -0.08 -2.93 -1.34; O 0.69 -1.97 2.50; O -2.12 0.11 2.50; O 2.79 1.80 -0.49; O -0.81 -0.31 -3.25; Zn 3.42 0.13 0.25; Zn 0.88 -0.34 3.34"}, "cell's_gap_eV": {"r²SCAN": 0.94, "HSE06": 2.08, "DD-PBE0": 2.78, "HISS": 2.96, "HSE06, relaxed": 2.11}, "calculated_static_permittivity_in_the_correction": 13.3, "charges": [{"charge": "+1", "starting_structures": "34", "it_is": "a fluoride ion", "its_anions": [{"atom": "F", "its_metals_(and_how_many_O_each_has)": "Zn at 2.09 Å (3 O), Zn at 2.23 Å (3 O), In at 2.27 Å (5 O)", "Bader_charge_e": -0.81}], "from_the_chosen_site_Å": 1.48, "film's_change": {"furthest_move": "O by 1.32 Å", "move_over_0.5_Å": "5 O and 2 Zn", "bonds_broken": "2 In–O and 2 Zn–O", "bonds_made": "1 In–O and 3 Zn–O"}, "atoms_within_3.5_Å_xyz": "F 0.00 0.00 0.00; Zn 0.15 -0.41 2.04; Zn -1.83 1.25 0.16; In -0.17 -2.18 -0.63; Zn 2.42 0.05 -0.90; O -0.08 -2.23 1.49; O -1.70 1.17 -1.80; Zn 0.12 1.74 -2.26; O 1.81 -1.67 -1.52; O 1.92 1.73 -1.68; O -2.87 0.06 1.16; O 2.90 0.63 0.90; O -0.69 1.16 2.91; O -1.36 3.05 0.51", "its_own_atoms'_wavenumbers_cm⁻¹": [312, 240, 207], "formation_energy_eV": {"r²SCAN": -1.57, "HSE06": -1.31, "DD-PBE0": -1.0, "HISS": -0.9, "HSE06, relaxed": -1.3}, "of_which_the_images'_correction_in_r²SCAN_eV": 0.09, "to_add_for_a_free_energy_eV": {"against": "1 bar of F₂ and 0.2 bar of O₂"}}, {"charge": "−1", "starting_structures": "40, of which 32 shared their charge with a band, or had no bond to hold it", "it_is": "a fluoride ion, with two electrons trapped near it", "its_anions": [{"atom": "F", "its_metals_(and_how_many_O_each_has)": "Zn at 2.00 Å (3 O), Zn at 2.07 Å (4 O), Zn at 2.29 Å (4 O), In at 2.59 Å (4 O)", "Bader_charge_e": -0.82}], "trapped_electrons": {"of_the_highest_filled_level": "Zn with 3 O has 19% (and gains 0.42 e), In with 4 O has 16% (and gains 0.57 e)", "closest_of_those_metals": "Zn–In at 2.86 Å, against 3.45 in the perfect film"}, "from_the_chosen_site_Å": 1.65, "film's_change": {"furthest_move": "O by 1.19 Å", "move_over_0.5_Å": "4 O and 2 Zn", "bonds_broken": "3 In–O", "bonds_made": "1 In–O and 2 Zn–O"}, "atoms_within_3.5_Å_xyz": "F 0.00 0.00 0.00; Zn -0.29 -0.57 1.90; Zn -0.35 1.58 -1.28; Zn 2.12 -0.16 -0.84; In -0.53 -2.36 -0.94; O -0.64 -2.32 1.27; O 1.55 1.54 -1.63; O 2.65 0.42 0.96; O 1.57 -1.90 -1.53; O -2.23 1.05 -1.58; O -1.33 2.69 0.37; O -1.04 0.98 2.88; Zn -2.85 1.48 0.25; O 1.36 -0.61 2.92; Zn -2.24 -0.66 -2.48", "its_own_atoms'_wavenumbers_cm⁻¹": [390, 217, 178], "trapped_electrons'_Kohn–Sham_level_from_the_conduction_edge_eV": {"r²SCAN": 0.16, "HSE06": -0.31, "DD-PBE0": -0.96, "HISS": -0.7, "HSE06, relaxed": -0.5}, "formation_energy_eV": {"r²SCAN": 0.76, "HSE06": 0.62, "DD-PBE0": 0.32, "HISS": 0.55, "HSE06, relaxed": 0.57}, "of_which_the_images'_correction_in_r²SCAN_eV": 0.13, "to_add_for_a_free_energy_eV": {"against": "1 bar of F₂ and 0.2 bar of O₂"}}], "between_the_charges'_forms_in_r²SCAN_Å": {"+1 and −1": 0.4}, "levels_from_the_conduction_edge_eV": {"(+1/−1)": {"r²SCAN": 1.17, "HSE06": 0.96, "DD-PBE0": 0.66, "HISS": 0.73, "HSE06, relaxed": 0.94}}, "stablest_of_these_charges_at_the_conduction_edge,_before_any_hop": {"r²SCAN": "+1", "HSE06": "+1", "DD-PBE0": "+1", "HISS": "+1", "HSE06, relaxed": "+1"}, "those_methods_agree_on_it": true, "formation_energy_of_this_site's_bare_vacancy,_before_any_settling_elsewhere,_by_charge_eV": {"+2": {"r²SCAN": 2.79, "HSE06": 3.04, "DD-PBE0": 3.68, "HISS": 4.26, "HSE06, relaxed": 3.06}, "0": {"r²SCAN": 3.9, "HSE06": 3.75, "DD-PBE0": 3.77, "HISS": 4.2, "HSE06, relaxed": 3.74}}, "energy_of_filling_it_from_½F₂,_with_electrons_at_the_conduction_edge_eV": {"from charge 0 to +1": {"r²SCAN": -5.48, "HSE06": -5.06, "DD-PBE0": -4.77, "HISS": -5.11, "HSE06, relaxed": -5.04}, "from charge +2 to +1": {"r²SCAN": -4.36, "HSE06": -4.35, "DD-PBE0": -4.69, "HISS": -5.16, "HSE06, relaxed": -4.36}}, "if_it_parts_into_that_vacancy_and_a_distant_ion": {"added_ions_compared_in_this_cell": 2, "formation_energy_of_the_lowest_at_−1_eV": {"r²SCAN": -3.08, "HSE06": -3.01, "DD-PBE0": -3.34, "HISS": -3.58, "HSE06, relaxed": -3.03}, "its_sum_with_the_neutral_vacancy's_eV": {"r²SCAN": 0.82, "HSE06": 0.74, "DD-PBE0": 0.43, "HISS": 0.62, "HSE06, relaxed": 0.71}, "that_sum_over_the_searched_form_at_−1_eV": {"r²SCAN": 0.06, "HSE06": 0.13, "DD-PBE0": 0.11, "HISS": 0.07, "HSE06, relaxed": 0.14}, "level_(+1/−1)_with_that_sum,_from_the_conduction_edge_eV": {"r²SCAN": 1.2, "HSE06": 1.03, "DD-PBE0": 0.72, "HISS": 0.76, "HSE06, relaxed": 1.01}}, "notes": ["At charge +1, this is the form into which it settled while its hops were searched, 0.18 eV under the first search's lowest in r²SCAN. ", "At charge −1, in r²SCAN, the highest filled level lies over the conduction edge or within 0.3 eV of it, so in a larger cell the band may take its electrons.", "In r²SCAN, HSE06, DD-PBE0, HISS and relaxed HSE06 it's a shallow donor here, unless the ion can leave its site behind, and this form at −1 is at most metastable."], "note_on_the_runs": "A run of rough relaxations has up to four, with the time of all and the steps of the longest.", "run_times": ["rough r²SCAN relaxations of a search, in our DFT code, 44 runs (153 atoms): 88 to 2,478 s each on 4 vCPUs (AMD EPYC, AMD EPYC 9755, Intel Xeon).", "relaxations with a learned potential, and not DFT (153 atoms): 6 s on one shared H100.", "r²SCAN relaxation and single point, in our DFT code, 5 runs (153 atoms): 165 to 409 s each on 8 vCPUs (AMD EPYC, AMD EPYC 9755, Intel Xeon).", "single points in HSE06, DD-PBE0, HISS, with the search for lower states, in our DFT code, 3 runs (153 atoms): 35 to 37 s each on one H100.", "HSE06 relaxation and single point, in our DFT code, 3 runs (153 atoms): 22 to 33 s each on one H100.", "r²SCAN force constants by finite differences, in our DFT code, 4 runs (153 atoms): 140 to 210 s each on 8 vCPUs (AMD EPYC).", "the molecule F₂ in each method, with its modes, in our DFT code (2 atoms): 129 s on 8 vCPUs (AMD EPYC).", "the molecule O₂ in each method, in our DFT code (2 atoms): 72 s on one H200.", "rough r²SCAN relaxations of a search, in our DFT code (153 atoms): 47 s on 8 vCPUs (AMD EPYC).", "single points in HSE06, DD-PBE0, HISS, with the search for lower states, in our DFT code (153 atoms): 36 s on one H200.", "HSE06 relaxation and single point, in our DFT code (153 atoms): 17 s on one H200.", "single points in r²SCAN, HSE06, DD-PBE0, HISS, with the search for lower states, in our DFT code (153 atoms): 91 s on one H200.", "single points in HSE06, with the search for lower states, in our DFT code (153 atoms): 29 s on one H200."]}